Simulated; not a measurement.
{"formula": "C2H4LiO5P", "space_group": "P2_1/c", "property": "spin–orbit splittings at the band edges", "method": {"name": "r²SCAN with spin–orbit coupling", "program": "dft", "known_error": "In our tests on 11 semiconductors with no atom heavier than tellurium, r²SCAN's split-off energies were typically 5% under the measured ones (in Carrier and Wei, arXiv:cond-mat/0403409), while its gaps are usually too narrow, and its spin splittings have had only one test against measurement (Sakano et al., arXiv:1205.3005)."}, "notes": ["The bands, and so the gap, were made self-consistent with spin–orbit coupling, with no atom moved.", "The crystal has an inversion, which with time reversal keeps every level twofold, so no band's spins are split.", "Coordinates of k are in the reciprocal axes of the conventional cell.", "The remaining notes are on the crystal's structure and ground state.", "The gap in r²SCAN+rVV10 is typically 20 to 30% too narrow, by our tests."], "structure": {"cell": {"a": 6.393, "b": 10.513, "c": 7.283, "beta": 94.64}, "sites": [["Li", "4e", 0.0995, 0.1774, 0.4302], ["H", "4e", 0.0904, 0.0968, 0.0838], ["H", "4e", 0.2788, 0.5516, 0.1042], ["H", "4e", 0.3887, 0.7362, 0.6534], ["H", "4e", 0.4063, 0.5925, 0.5286], ["C", "4e", 0.3898, 0.633, 0.6649], ["C", "4e", 0.4347, 0.094, 0.699], ["P", "4e", 0.1369, 0.5848, 0.7383], ["O", "4e", 0.0318, 0.1473, 0.8883], ["O", "4e", 0.1229, 0.0654, 0.2152], ["O", "4e", 0.1305, 0.6124, 0.9406], ["O", "4e", 0.3538, 0.167, 0.5834], ["O", "4e", 0.3822, 0.5269, 0.2106]], "relaxed_in": "r²SCAN+rVV10", "starting_structure": "a measured one from the Crystallography Open Database"}, "values": {"r²SCAN_gap_without_the_coupling_eV": 5.7, "r²SCAN_gap_with_the_coupling_eV": 5.7, "valence_top_at": "near k = (0.13, 0.04, 0.25)", "conduction_bottom_at": "Γ", "valence_spin_splitting_meV": 0, "valence_spin_splitting_coefficient_α_eV_Å": 0, "conduction_spin_splitting_meV": 0, "conduction_spin_splitting_coefficient_α_eV_Å": 0}, "ground_state": {"method": "r²SCAN+rVV10", "program": "dft", "energy_above_hull_meV_per_atom": 110, "magnetic_order": "none"}, "notes_on_the_results": {"notes": ["Without the coupling, neither edge is a threefold level that lies clear of the other bands, so no split-off energy is given."]}, "run_times": {"this_property": ["r²SCAN single point, 2 runs (52 atoms): 10 s (24 k-points) and 13 s (84 k-points) on 16 vCPUs (AMD EPYC).", "r²SCAN single point with band energies, 2 runs (52 atoms, 24 k-points): 12 s (bands at 30 k-points) and 27 s (bands at 76 k-points) on 16 vCPUs (AMD EPYC).", "r²SCAN+SOC single point with band energies (52 atoms, 24 k-points, with a search for the band edges over many further k-points): 28 s on 16 vCPUs (AMD EPYC).", "Together these used 24 vCPU-minutes."]}}